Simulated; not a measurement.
{"formula": "HfIrPdGa", "space_group": "I-4m2", "property": "relaxed structure and formation energy", "method": {"name": "r²SCAN", "program": "dft", "known_error": "On alloys and other crystals with few anions or none in our tests, it missed measured formation enthalpies by 0.05 eV per atom and volumes by 1.5% on average. Its competing phases and elements may have used any of our builds. Put on one zero, their energies agreed within 0.13 meV per atom in nine of ten, but about one magnetic run in fifty ended in another state."}, "notes": ["A learned potential took the relaxation's first steps, and DFT finished it. No distortion of lower symmetry was looked for, except any that an order of spins or orbitals brings, so the crystal may be unstable against one.", "The values with spin–orbit coupling rest on a further run, with no atom moved. All the others leave it out.", "The hull is built from a list of measured and predicted phases of these elements, in the same method. Most of those were relaxed by a learned potential and then loosely by DFT, which in a few left the potential's cell as it was.", "In our tests the cohesive energies of 22 transition metals missed by 0.4 eV per atom on average, and a compound carries its elements' errors in proportion.", "The states at the Fermi level are averaged over about 0.1 eV.", "Our list of phases has no other structure of this formula, so none was compared."], "structure": {"cell": {"a": 4.096, "c": 7.508}, "sites": [["Hf", "2a", 0, 0, 0], ["Ir", "2c", 0, 0.5, 0.25], ["Pd", "2d", 0, 0.5, 0.75], ["Ga", "2b", 0, 0, 0.5]], "relaxed_in": "r²SCAN", "before_relaxation": {"source": "a calculated one from the Alexandria database", "space_group": "I-4m2", "cell": {"a": 4.128, "c": 7.554}, "sites": [["Hf", "2a", 0, 0, 0], ["Ir", "2c", 0, 0.5, 0.25], ["Pd", "2d", 0, 0.5, 0.75], ["Ga", "2b", 0, 0, 0.5]]}}, "values": {"formation_energy_eV_per_atom": -0.814, "energy_above_hull_meV_per_atom": 55, "cohesive_energy_eV_per_atom": 5.92, "band_gap_eV": 0.0, "states_at_fermi_level_per_eV_per_atom": 0.16, "unenhanced_sommerfeld_coefficient_mJ_per_K2_per_mol_of_atoms": 0.37, "density_g_per_cm3": 14.42, "volume_Å3_per_atom": 15.75, "magnetic_order": "none", "formation_energy_with_spin_orbit_eV_per_atom": -0.811, "band_gap_with_spin_orbit_eV": 0.0, "states_at_fermi_level_with_spin_orbit_per_eV_per_atom": 0.16, "dimensions_of_bonding": 3, "is_polar": false, "nearest_neighbours_Å": {"Hf–Ir": 2.78, "Hf–Pd": 2.78, "Ir–Ga": 2.78}, "neighbours": {"Hf": "4 Ir at 2.78 Å, 4 Pd at 2.78 Å and 4 Ga at 2.90 Å [cuboctahedron]", "Ir": "4 Hf at 2.78 Å, 4 Ga at 2.78 Å and 4 Pd at 2.90 Å [cuboctahedron]", "Pd": "4 Hf at 2.78 Å, 4 Ga at 2.78 Å and 4 Ir at 2.90 Å [cuboctahedron]", "Ga": "4 Ir at 2.78 Å, 4 Pd at 2.78 Å and 4 Hf at 2.90 Å [cuboctahedron]"}, "lowest_mixture_of_other_formulas": [{"formula": "HfIrGa", "space_group": "P-62m", "share_of_atoms": 0.462, "formation_energy_eV_per_atom": -0.924, "structure_is_by_analogy": true}, {"formula": "HfPd3", "space_group": "P6_3/mmc", "share_of_atoms": 0.231, "formation_energy_eV_per_atom": -0.881, "structure_is_from": "the Materials Project"}, {"formula": "PdGa", "space_group": "P2_13", "share_of_atoms": 0.154, "formation_energy_eV_per_atom": -0.656, "structure_is_from": "the Materials Project"}, {"formula": "Hf2Ir5Ga", "space_group": "Pbam", "share_of_atoms": 0.154, "formation_energy_eV_per_atom": -0.9, "structure_is_by_analogy": true}], "energy_above_that_mixture_meV_per_atom": 55}, "notes_on_the_results": {"notes": ["The formation energy is relative to hcp Hf, fcc Ir, fcc Pd (ferromagnetic in r²SCAN, unlike the real metal; the moments lower that metal by about 10 meV per Pd atom) and α-Ga.", "No lower state came from starting with parallel spins.", "It has no gap, as the valence and conduction bands overlap, by at least 0.64 eV.", "With spin–orbit coupling it has no gap, as the valence and conduction bands overlap by at least 0.44 eV. Without it there is none, as they overlap by at least 0.64 eV. The two overlaps come from different k-points, so a change in them needn't all be the coupling's."]}, "run_times": {"relaxation_and_ground_state": ["The learned potential PET-MAD, first guess at the structure, which DFT may not use (4 atoms): 15 s on 4 vCPUs (AMD EPYC).", "r²SCAN single point, 4 runs (4 atoms): from 5 s (128 k-points, spin-polarised) to 26 s (600 k-points, spin-polarised, light settings) on 4 vCPUs, summing to 44 s.", "r²SCAN relaxation (4 atoms, 600 k-points, 7 steps): 36 s on 4 vCPUs (Intel Xeon).", "r²SCAN relaxation (4 atoms, 3,456 k-points, 3 steps): 15 s on 16 vCPUs (Intel Xeon).", "r²SCAN single point with band energies, 3 runs (4 atoms, 800 k-points): from 16 s (bands at 301 k-points) to 19 s (bands at 9 k-points) on 4 vCPUs, summing to 53 s.", "r²SCAN single point with band energies (4 atoms, 800 k-points, bands at 917 k-points): 27 s on 16 vCPUs (Intel Xeon).", "r²SCAN single point with density of states (4 atoms, 14×14×14 k-mesh): 18 s on 4 vCPUs (AMD EPYC).", "r²SCAN+SOC single point with density of states (4 atoms, 14×14×14 k-mesh): 25 s on 16 vCPUs (Intel Xeon).", "r²SCAN+SOC single point with band energies (4 atoms, 14×14×14 k-mesh, bands at 11 k-points): 41 s on 16 vCPUs (Intel Xeon).", "Together these used 40 vCPU-minutes."]}}